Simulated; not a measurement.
{"formula": "Ra2MgP2", "space_group": "Cmc2_1", "property": "spin–orbit splittings at the band edges", "method": {"name": "r²SCAN with spin–orbit coupling", "program": "dft", "known_error": "In our tests on 11 semiconductors with no atom heavier than tellurium, r²SCAN's split-off energies were typically 5% under the measured ones (in Carrier and Wei, arXiv:cond-mat/0403409), while its gaps are usually too narrow, and its spin splittings have had only one test against measurement (Sakano et al., arXiv:1205.3005)."}, "notes": ["The bands, and so the gap, were made self-consistent with spin–orbit coupling, with no atom moved.", "The remaining notes are on the crystal's structure and ground state.", "Nearly all the compounds of Ra from which the hull is built are copies of like elements' compounds, so a missing competing phase is likelier than usual.", "The gap in r²SCAN+rVV10 is typically 20 to 30% too narrow, by our tests."], "values": {"r²SCAN_gap_without_the_coupling_eV": 1.19, "r²SCAN_gap_with_the_coupling_eV": 1.17, "valence_top_at": "Γ", "conduction_bottom_at": "Γ", "valence_spin_splitting_meV": 0, "valence_spin_splitting_coefficient_α_eV_Å": "under 0.05", "conduction_spin_splitting_meV": 0, "conduction_spin_splitting_coefficient_α_eV_Å": 0.11}, "structure": {"cell": {"a": 4.544, "b": 17.261, "c": 8.276}, "sites": [["Ra", "4a", 0, 0.046, 0], ["Ra", "4a", 0, 0.2036, 0.3277], ["Mg", "4a", 0, 0.4081, 0.1381], ["P", "4a", 0, 0.1648, 0.7036], ["P", "4a", 0, 0.4464, 0.8093]], "relaxed_in": "r²SCAN+rVV10", "starting_structure": "a guess, made by putting other elements into another crystal's structure, with its cell estimated from like compounds, by learned potentials and a fit to DFT's volumes"}, "ground_state": {"method": "r²SCAN+rVV10", "program": "dft", "energy_above_hull_meV_per_atom": 17, "magnetic_order": "none"}, "notes_on_the_results": {"notes": ["Without the coupling, neither edge is a threefold level that lies clear of the other bands, so no split-off energy is given.", "Spins at the valence edge: the band's two branches lie within 1 meV of each other. Near Γ they have no splitting that is linear in k, or one with a coefficient under 0.05 eV Å. The fit gives about 0.012, which is too small to be resolved here.", "Spins at the conduction edge: the band's two branches lie within 1 meV of each other. Near Γ they part by 2αk, with a linear coefficient α of 0.11 eV Å along [0 1 0] and next to nothing across it. The spins keep mostly to one axis, along [1 0 0]. Their component along it makes up 98% of their squared length, with each direction of k weighted by its splitting squared. Rashba's pattern makes up 65% of the spins' squared length, with the same weights."]}, "run_times": {"this_property": ["r²SCAN single point, 2 runs (10 atoms): 17 s (45 k-points) and 40 s (144 k-points) on 4 vCPUs (Intel Xeon).", "r²SCAN single point with band energies, 2 runs (10 atoms, 45 k-points): 26 s (bands at 4 k-points) and 58 s (bands at 47 k-points) on 4 vCPUs (Intel Xeon).", "r²SCAN+SOC single point with band energies (10 atoms, 45 k-points, with a search for the band edges over many further k-points): 4.5 min on 16 vCPUs (Intel Xeon).", "Together these used 82 vCPU-minutes."]}}